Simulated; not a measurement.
{"formula": "CrPt3", "space_group": "Pm-3m", "property": "Raman spectrum", "method": {"name": "harmonic modes at Γ, from force constants by displacements in r²SCAN", "program": "The DFT code, with our own scripts for the modes and their symmetries", "known_error": "In our tests on 8 metals, half of 23 measured Raman lines were met within 2.1%, but three were 13 to 15% off."}, "notes": ["The magnetic order has less symmetry than the atoms, and the modes are averaged over its domains, so any splitting that it causes is left out.", "Scattering by magnons is left out.", "The k-points can move a metal's low modes far: in our tests a denser mesh raised one by half in one metal, and made a large imaginary one real in another.", "The values leave out spin–orbit coupling.", "The remaining notes are on the crystal's structure and ground state.", "A non-collinear magnetic order, of which none was calculated, may be lower.", "r²SCAN can give a metal moments that are too large, or that the real one lacks, and can choose the wrong order."], "caution": "The crystal's structure or ground state is in some doubt; see the notes after the results.", "values": {"lines_allowed_by_symmetry": 0, "strongest_line_cm-1": null, "strongest_line_percent_of_area": null, "strongest_line_efficiency_1e-9_per_cm_per_sr": 0, "total_efficiency_1e-9_per_cm_per_sr": 0, "lines": [], "optical_modes_by_where_symmetry_allows_them": {"infrared": "2T1u", "neither Raman nor infrared": "T2u"}}, "structure": {"cell": {"a": 3.9}, "sites": [["Cr", "1a", 0, 0, 0], ["Pt", "3c", 0, 0.5, 0.5]], "relaxed_in": "r²SCAN", "starting_structure": "a measured one from the Crystallography Open Database"}, "ground_state": {"method": "r²SCAN", "program": "dft", "energy_above_hull_meV_per_atom": 0, "magnetic_order": "antiferromagnetic", "kind_of_order_is_decided_in_this_method": false}, "notes_on_the_results": {"notes": ["There is no first-order Raman line. Weaker scattering by pairs of phonons isn't calculated.", "A separate calculation of its harmonic spectrum, by frozen waves, found no imaginary mode at its own wavevectors.", "The remaining notes are on the crystal's structure and ground state.", "Learned potentials relaxed some other structures of this formula and put them higher, and DFT didn't calculate them, so one may still be lower.", "The magnetic order is undecided, since the lowest states are too close to rank with confidence.", "In its magnetic order, a distortion strains the crystal by up to 0.5% and shifts atoms by up to 0.04 Å, which is averaged out in the structure that is given."]}, "run_times": {"this_property": ["r²SCAN finite-difference Γ-point phonons with their ground state (16 atoms, 392 k-points, spin-polarised): 17 min on 16 vCPUs (AMD EPYC)."]}}